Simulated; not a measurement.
{"material": "amorphous Si₂₁S₅₈Se₂₁", "family": "infrared chalcogenide glasses", "design": {"base": "S", "second": "Si", "second_percent": 21, "third": "Se", "third_percent": 21, "fourth": null, "fourth_percent": 0}, "nominal_atomic_percent": {"S": 58.0, "Se": 21.0, "Si": 21.0}, "method": "One cell of this glass, which learned potentials quenched from the melt and DFT then relaxed. One cell's values scatter about the glass's. The melts were cooled under a load, which was chosen to bring six trial glasses near their measured densities. So fast a quench leaves more disorder than a real glass has, and the composition may really crystallise or unmix. VASP then calculated the cells in r²SCAN+rVV10 at one k-point, without spin. A learned potential proposes how the ions follow a strain or a field, and directions in which it slides are pinned. That can leave one cell's modulus a fifth too high. The moduli are Voigt's averages, an upper bound. Neighbours are counted within 0.4 Å of the sum of their covalent radii but not across four-membered rings, and their means are over the atoms. The mean bond length averages each kind of bond's median. The formation energy is from the elements' crystals and molecules, with no correction. The electrons' responses are plain r²SCAN's. The spectrum is of independent electrons on a finer mesh, with the empty bands raised by HSE06's shift. Tauc's line is fitted where α is 100,000 to 400,000 per cm. The index is at 1550 nm, from that spectrum alone. The index leaves out the defects' absorption, below the Tauc gap or under 0.25 eV in r²SCAN. A nearly gapless cell's index can be a fifth from the others'.", "check_against_measurements": {"summary": "Against measurements on chalcogenide films and glasses, this method's mean error, and its root-mean-square error in a change, were: density 3% low and 4% (32 cases, and 1 with no value); Young's modulus 14% low and 20% (32 cases); index 7% high and 11% (18 cases); dielectric constant κ 4% high and 24% (8 cases, and 2 with no value); Tauc gap 22% low and 29% (27 cases). Over amorphous materials of all sorts, they were 1% high and 2% for 50 bond lengths, and 1% high and 13% for 53 coordination numbers. Between like materials the Tauc gap did no better than predicting no change. There were too few cases to judge dielectric constant κ. No formation energy or thermal conductivity was compared.", "properties": {"density": {"bar": "met", "least_change_taken_as_resolved": "10%"}, "Young's modulus": {"bar": "missed, with an error in a change of 20%, against a bar of 13% and 44% for predicting no change", "least_change_taken_as_resolved": "22%"}, "refractive index": {"bar": "missed, with an error in a change of 11%, against a bar of 3.5% and 22% for predicting no change", "least_change_taken_as_resolved": "13%"}, "mean bond length": {"bar": "missed, with an error in a change of 2.7% among films, against a bar of 2% and 22% for predicting no change", "least_change_taken_as_resolved": "4%"}, "mean coordination number": {"bar": "missed, with an error in a change of 13% (15% among films), against a bar of 10% and 69% for predicting no change", "least_change_taken_as_resolved": "17%"}}, "failed": {"Tauc gap, between like materials": "an error in a change of 29%, against a bar of 9% and 24% for predicting no change"}}, "atoms_in_the_cell": {"S": 58, "Se": 21, "Si": 21}, "density_g_per_cm3": 2.371, "youngs_modulus_gpa": 7.824, "mean_coordination": 2.42, "mean_bond_length_angstrom": 2.171, "formation_energy_ev_per_atom": -0.332, "static_dielectric_constant": 5.486, "refractive_index": 1.98, "tauc_gap_ev": 2.223, "bulk_modulus_gpa": 6.629, "shear_modulus_gpa": 3.001, "electronic_dielectric_constant": 4.058, "hse06_gap_between_levels_at_gamma_ev": 2.471, "failures": [], "structure_from_the_learned_potential": {"cubic_cell_side_angstrom": 14.23, "positions_angstrom": {"S": [[3.56, 12.398, 4.134], [10.911, 6.431, 11.477], [7.587, 12.749, 12.771], [8.173, 9.167, 6.577], [7.418, 7.708, 10.776], [1.805, 1.203, 5.436], [8.586, 1.493, 11.924], [8.79, 11.029, 1.355], [10.179, 11.788, 10.318], [11.653, 12.919, 11.122], [7.089, 9.52, 9.963], [3.97, 7.573, 11.468], [3.665, 4.496, 10.105], [10.97, 5.264, 8.138], [9.8, 9.501, 12.74], [10.692, 8.763, 9.003], [5.146, 9.298, 9.104], [1.121, 12.235, 6.933], [13.298, 11.936, 10.18], [8.093, 6.347, 9.336], [10.21, 1.83, 9.051], [3.592, 14.221, 1.072], [0.581, 13.247, 10.663], [12.671, 3.361, 5.835], [12.813, 6.21, 7.784], [6.505, 4.113, 13.12], [12.29, 10.894, 0.684], [0.271, 8.63, 6.233], [10.792, 8.197, 1.698], [0.902, 3.876, 8.58], [2.919, 0.761, 8.462], [12.034, 6.629, 4.433], [9.403, 12.623, 8.611], [3.791, 12.805, 12.039], [0.038, 8.421, 2.539], [11.685, 1.085, 13.667], [0.98, 5.333, 5.229], [7.655, 13.585, 9.168], [6.977, 0.443, 12.739], [6.607, 7.477, 4.066], [5.093, 9.961, 7.225], [2.869, 6.861, 7.759], [13.247, 14.216, 14.097], [1.863, 10.234, 10.559], [12.131, 10.123, 4.253], [3.154, 5.0, 13.898], [1.934, 8.345, 13.838], [5.368, 0.87, 5.821], [1.327, 11.764, 13.873], [5.422, 7.214, 0.363], [0.502, 5.485, 11.791], [0.3, 3.005, 13.555], [9.457, 3.922, 4.25], [8.744, 2.143, 1.219], [4.526, 11.113, 0.992], [11.945, 3.273, 2.285], [6.754, 2.648, 9.152], [13.505, 0.477, 7.775]], "Se": [[13.295, 13.016, 6.308], [6.687, 13.615, 2.795], [5.762, 3.95, 2.161], [10.307, 8.77, 6.803], [7.162, 7.231, 6.245], [11.014, 0.609, 4.69], [4.499, 12.155, 7.583], [4.114, 3.837, 6.544], [12.472, 3.198, 12.993], [13.726, 0.0, 2.104], [7.057, 12.256, 4.707], [7.772, 3.544, 7.36], [9.318, 1.809, 7.02], [9.227, 12.804, 0.092], [11.637, 8.444, 12.02], [4.663, 6.544, 3.981], [9.096, 5.479, 0.961], [11.577, 13.568, 2.768], [3.083, 8.278, 4.394], [0.39, 7.338, 10.583], [1.489, 2.173, 11.845]], "Si": [[10.372, 9.896, 0.495], [1.831, 7.17, 5.918], [3.539, 1.642, 6.595], [8.302, 1.299, 9.816], [3.606, 7.06, 13.494], [1.839, 11.958, 11.816], [5.063, 12.993, 5.546], [2.807, 4.741, 8.163], [11.317, 2.868, 4.285], [13.135, 5.449, 5.805], [10.193, 6.753, 9.461], [1.625, 4.087, 10.596], [7.543, 3.816, 0.725], [5.168, 5.074, 0.291], [9.875, 3.734, 2.15], [2.05, 8.446, 11.693], [12.437, 9.463, 2.232], [3.336, 12.479, 14.102], [13.322, 8.363, 4.475], [4.612, 12.802, 2.325], [1.3, 0.116, 7.208]]}}, "structure_relaxed_by_dft": {"cubic_cell_side_angstrom": 14.222, "positions_angstrom": {"S": [[3.633, 12.458, 4.069], [10.785, 6.346, 11.306], [7.544, 12.745, 12.735], [7.892, 9.211, 6.644], [7.323, 7.813, 10.758], [1.964, 1.261, 5.403], [8.665, 1.48, 11.943], [8.745, 11.027, 1.321], [10.079, 11.758, 10.404], [11.578, 12.858, 11.156], [7.008, 9.668, 10.012], [3.907, 7.522, 11.436], [3.75, 4.483, 10.111], [10.718, 5.355, 7.929], [9.713, 9.299, 12.798], [10.543, 8.831, 8.967], [5.004, 9.682, 9.377], [1.349, 12.285, 6.939], [13.215, 11.97, 10.099], [7.891, 6.458, 9.291], [10.239, 1.847, 9.025], [3.58, 14.215, 0.978], [0.529, 13.213, 10.633], [12.702, 3.349, 5.81], [12.741, 5.897, 8.016], [6.549, 4.101, 13.064], [12.232, 10.768, 0.703], [0.291, 8.717, 6.342], [10.641, 8.202, 1.894], [1.038, 3.909, 8.504], [3.042, 0.859, 8.452], [11.959, 6.714, 4.727], [9.319, 12.61, 8.676], [3.726, 12.751, 11.965], [14.168, 8.359, 2.649], [11.761, 0.966, 13.662], [0.971, 5.41, 5.357], [7.614, 13.642, 9.195], [7.015, 0.463, 12.739], [6.548, 7.422, 4.009], [4.803, 9.992, 7.402], [2.978, 6.925, 7.794], [13.289, 14.077, 14.141], [1.729, 10.158, 10.581], [12.122, 10.182, 4.339], [3.189, 4.933, 13.869], [1.891, 8.257, 13.832], [5.499, 0.917, 5.802], [1.329, 11.677, 13.872], [5.417, 7.194, 0.296], [0.499, 5.364, 11.737], [0.426, 2.816, 13.483], [9.492, 3.883, 4.182], [8.8, 2.109, 1.159], [4.551, 11.115, 0.938], [12.011, 3.196, 2.261], [6.774, 2.699, 9.21], [13.648, 0.485, 7.746]], "Se": [[13.476, 12.964, 6.318], [6.713, 13.685, 2.651], [5.858, 3.969, 2.125], [10.059, 9.047, 6.793], [7.128, 7.183, 6.165], [11.124, 0.59, 4.75], [4.655, 12.257, 7.498], [4.234, 3.917, 6.522], [12.589, 3.082, 13.015], [13.693, 14.012, 2.181], [7.151, 12.313, 4.543], [7.803, 3.643, 7.456], [9.291, 1.902, 7.009], [9.209, 12.758, 0.038], [11.56, 8.297, 11.988], [4.564, 6.58, 3.89], [9.223, 5.417, 0.842], [11.474, 13.552, 2.802], [3.042, 8.331, 4.421], [0.346, 7.247, 10.576], [1.554, 2.061, 11.689]], "Si": [[10.311, 9.792, 0.537], [1.836, 7.253, 6.015], [3.674, 1.703, 6.578], [8.342, 1.34, 9.829], [3.582, 7.003, 13.462], [1.768, 11.901, 11.803], [5.18, 13.045, 5.428], [2.938, 4.795, 8.162], [11.359, 2.853, 4.259], [13.12, 5.45, 5.951], [10.021, 6.808, 9.332], [1.703, 4.035, 10.538], [7.618, 3.796, 0.655], [5.212, 5.052, 0.245], [9.949, 3.683, 2.091], [1.99, 8.369, 11.698], [12.347, 9.424, 2.339], [3.322, 12.443, 14.039], [13.296, 8.411, 4.613], [4.642, 12.83, 2.229], [1.454, 0.179, 7.179]]}}, "run_times": ["melt and quench on a learned NEP in LAMMPS, and an anneal on PET-MAD-S 1.6, 6 runs (100 atoms): 685 to 1,274 s each on 4 vCPUs (AMD EPYC, Intel Xeon).", "r²SCAN+rVV10 relaxation in VASP, 6 runs (100 atoms): 217 to 918 s each on 16 vCPUs (AMD EPYC, Intel Xeon).", "r²SCAN response to a field in VASP, 4 runs (100 atoms): 801 to 1,768 s each on 16 vCPUs (AMD EPYC, Intel Xeon).", "r²SCAN+rVV10 force constants in VASP, 4 runs (100 atoms): 435 to 856 s each on 16 vCPUs (AMD EPYC, Intel Xeon).", "r²SCAN+rVV10 elastic constants in VASP, 5 runs (100 atoms): 698 to 1,050 s each on 16 vCPUs (AMD EPYC, Intel Xeon).", "HSE06 levels in VASP, 4 runs (100 atoms): 144 to 190 s each on 16 vCPUs (AMD EPYC, Intel Xeon).", "r²SCAN optical spectrum in VASP, 4 runs (100 atoms): 377 to 925 s each on 16 vCPUs (AMD EPYC, Intel Xeon).", "r²SCAN+rVV10 elastic constants in VASP, with no result: 759 s on 16 vCPUs (Intel Xeon)."]}